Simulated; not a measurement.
{"series": "Rh(acac)(cod)* → Rh(cyclo[CCH2CH2CHCHCH2CH2CH])(acac)* + H* (acac is acetylacetonate, C5H7O2) (cod is 1,5-cyclooctadiene, C8H12), on the clean faces of conductors", "what_changes": "the face", "about": "These values are gathered from the members' own records, and the series may have further members that aren't given here. A pair of members is compared in the methods that have both. The methods disagree on it if two put it in opposite orders, each by more than any stated margin, and it's otherwise too close to tell if one is within that margin. Signs are counted likewise. A percentage is null where the mean size is within the margin. Agreement between methods doesn't show that they're right.", "quantities": [{"quantity": "the reaction's energy, in eV", "methods_and_checks": ["Plane-wave PAW DFT. rev-vdW-DF2 made the structures and vibrations, from starts that learned potentials proposed, and r²SCAN+rVV10, optB88-vdW and RPBE are single points on those structures. optB88-vdW is close kin to rev-vdW-DF2, so their agreement shows little, and RPBE has no dispersion, so it binds large fragments too weakly. A star marks what is adsorbed. Each fragment is alone in its cell on a clean face, where a film that grows is crowded and rough. Energies are electronic, with no zero-point energy unless they say so. Against 9 binding energies of H, O and small molecules on Ru, Rh and Ir, derived from measurements, the mean absolute error was 0.33 eV (29% of the mean size) in rev-vdW-DF2, 0.49 (43%) in r²SCAN+rVV10, 0.33 (29%) in optB88-vdW and 0.29 (25%) in RPBE. In rev-vdW-DF2, all of them were too strong. RPBE's error is mostly that of NH₃ and two alkanes, which it binds too weakly or not at all. In rev-vdW-DF2, 7 differences between them of over 0.2 eV (0.61 on average) were 25% off, and 100% had the right sign. So rev-vdW-DF2 missed our pass mark (0.2 eV and 25%, with differences under 50% off and 85% right in sign). Trends between faces are barely tested. No measured case had a halogen, a precursor or a large ligand, or was on Mo or a compound. In all 26 whole reactions that were checked against tabulated enthalpies (of metal halides, carbonyls and RuO₄), all four methods put the way from the gaseous precursor to the film too far uphill, by a mean 1.6 to 1.9 eV a molecule (47% to 57% of the mean size). Their spread doesn't show this error, and how it's shared among the steps is unknown."], "members": [{"member": "Rh(100)", "rev-vdW-DF2": -0.65, "r²SCAN+rVV10": -0.77, "optB88-vdW": -0.56, "RPBE": -0.36}, {"member": "Rh(211)", "note": "Rh(cyclo[CCH2CH2CHCHCH2CH2CH])(acac)* has a ring that lies on the slab, and holds its Rh by only one carbon, so it's well on the way to splitting.", "rev-vdW-DF2": -0.44, "r²SCAN+rVV10": -0.45, "optB88-vdW": -0.32, "RPBE": -0.3}], "agreement": {"margin": 0.05, "all methods but RPBE": {"on_each_member's_sign": {"agree": 2, "disagree": 0}, "on_each_pair's_order": {"agree": 1, "disagree": 0}}, "all methods": {"on_each_member's_sign": {"agree": 2, "disagree": 0}, "on_each_pair's_order": {"agree": 1, "disagree": 0}}, "r²SCAN+rVV10 against rev-vdW-DF2": {"on_each_member's_sign": {"agree": 2, "disagree": 0}, "on_each_pair's_order": {"agree": 1, "disagree": 0}, "mean_difference": -0.065, "mean_absolute_difference_as_percent_of_the_mean_size": 11.9, "mean_absolute_difference_in_changes_between_members_as_percent_of_their_mean_size": 52.4}, "optB88-vdW against rev-vdW-DF2": {"on_each_member's_sign": {"agree": 2, "disagree": 0}, "on_each_pair's_order": {"agree": 1, "disagree": 0}, "mean_difference": 0.105, "mean_absolute_difference_as_percent_of_the_mean_size": 19.3, "mean_absolute_difference_in_changes_between_members_as_percent_of_their_mean_size": 14.3}, "RPBE against rev-vdW-DF2": {"on_each_member's_sign": {"agree": 2, "disagree": 0}, "on_each_pair's_order": {"agree": 1, "disagree": 0}, "mean_difference": 0.215, "mean_absolute_difference_as_percent_of_the_mean_size": 39.4, "mean_absolute_difference_in_changes_between_members_as_percent_of_their_mean_size": 71.4}}}, {"quantity": "the barrier, as the rise from the reactants to the highest of them, the top and the products, in eV", "methods_and_checks": ["Plane-wave PAW DFT. rev-vdW-DF2 made the structures and vibrations, from starts that learned potentials proposed, and r²SCAN+rVV10, optB88-vdW and RPBE are single points on those structures. optB88-vdW is close kin to rev-vdW-DF2, so their agreement shows little, and RPBE has no dispersion, so it binds large fragments too weakly. A star marks what is adsorbed. Each fragment is alone in its cell on a clean face, where a film that grows is crowded and rough. Energies are electronic, with no zero-point energy unless they say so. Against 15 barriers of small molecules on Ru, Rh, Ir and NiAl, derived from measurements (three are those of functionals that match molecular beams, one of them RPBE), the mean absolute error was 0.41 eV (46% of the mean size) in rev-vdW-DF2, 0.50 (55%) in r²SCAN+rVV10, 0.35 (39%) in optB88-vdW and 0.16 (18%) in RPBE. On average rev-vdW-DF2 put the 7 from the gas 0.56 eV (77%) too low, the 5 splittings on the surface 0.29 eV (31%) too low and the 3 recombinations 0.28 eV (22%) too high. In rev-vdW-DF2, 29 differences between them of over 0.2 eV (0.87 on average) were 58% off, and 86% had the right sign. So rev-vdW-DF2 missed our pass mark (0.2 eV and 25%, with differences under 50% off and 85% right in sign). RPBE met it. Trends between faces are barely tested. No measured case had a halogen, a precursor or a large ligand, or was on Mo or a silicide. In all 26 whole reactions that were checked against tabulated enthalpies (of metal halides, carbonyls and RuO₄), all four methods put the way from the gaseous precursor to the film too far uphill, by a mean 1.6 to 1.9 eV a molecule (47% to 57% of the mean size). Their spread doesn't show this error, and how it's shared among the steps is unknown."], "members": [{"member": "Rh(100)", "rev-vdW-DF2": 0.1, "r²SCAN+rVV10": 0.08, "optB88-vdW": 0.17, "RPBE": 0.21}, {"member": "Rh(211)", "note": "Rh(cyclo[CCH2CH2CHCHCH2CH2CH])(acac)* has a ring that lies on the slab, and holds its Rh by only one carbon, so it's well on the way to splitting.", "rev-vdW-DF2": 0.27, "r²SCAN+rVV10": 0.3, "optB88-vdW": 0.26, "RPBE": 0.28}], "agreement": {"margin": 0.05, "all methods but RPBE": {"on_each_member's_sign": {"agree": 2, "disagree": 0}, "on_each_pair's_order": {"agree": 1, "disagree": 0}}, "all methods": {"on_each_member's_sign": {"agree": 2, "disagree": 0}, "on_each_pair's_order": {"agree": 1, "disagree": 0}}, "r²SCAN+rVV10 against rev-vdW-DF2": {"on_each_member's_sign": {"agree": 2, "disagree": 0}, "on_each_pair's_order": {"agree": 1, "disagree": 0}, "mean_difference": 0.005, "mean_absolute_difference_as_percent_of_the_mean_size": 13.5, "mean_absolute_difference_in_changes_between_members_as_percent_of_their_mean_size": 29.4}, "optB88-vdW against rev-vdW-DF2": {"on_each_member's_sign": {"agree": 2, "disagree": 0}, "on_each_pair's_order": {"agree": 1, "disagree": 0}, "mean_difference": 0.03, "mean_absolute_difference_as_percent_of_the_mean_size": 21.6, "mean_absolute_difference_in_changes_between_members_as_percent_of_their_mean_size": 47.1}, "RPBE against rev-vdW-DF2": {"on_each_member's_sign": {"agree": 2, "disagree": 0}, "on_each_pair's_order": {"agree": 1, "disagree": 0}, "mean_difference": 0.06, "mean_absolute_difference_as_percent_of_the_mean_size": 32.4, "mean_absolute_difference_in_changes_between_members_as_percent_of_their_mean_size": 58.8}}}]}